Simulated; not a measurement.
{"formula": "ZnSb", "space_group": "Pbca", "property": "relaxed structure and formation energy", "method": {"name": "r²SCAN", "program": "dft", "known_error": "On compounds other than oxides and halides in our tests, it missed measured formation enthalpies by 0.06 eV per atom and volumes by 1.6% on average. Its competing phases and elements may have used one too. Put on one zero, their energies agreed within 0.13 meV per atom in nine of ten, but about one magnetic run in fifty ended in another state."}, "notes": ["A learned potential took the relaxation's first steps, and DFT finished it. No distortion of lower symmetry was looked for, except any that an order of spins or orbitals brings, so the crystal may be unstable against one.", "The values with spin–orbit coupling rest on a further run, with no atom moved. All the others leave it out.", "The hull is built from a list of measured and predicted phases of these elements, in the same method. Most of those were relaxed by a learned potential and then loosely by DFT, which in a few left the potential's cell as it was.", "The formation energy is relative to hcp Zn and rhombohedral Sb."], "caution": "Some of these results are doubtful; see the notes after them.", "structure": {"cell": {"a": 6.218, "b": 7.732, "c": 8.136}, "sites": [["Zn", "8c", 0.0366, 0.1041, 0.1267], ["Sb", "8c", 0.1416, 0.5832, 0.8913]], "relaxed_in": "r²SCAN", "before_relaxation": {"source": "a measured one from the Crystallography Open Database", "space_group": "Pbca", "cell": {"a": 6.218, "b": 7.741, "c": 8.115}, "sites": [["Zn", "8c", 0.0461, 0.1115, 0.1327], ["Sb", "8c", 0.142, 0.5841, 0.8917]]}}, "values": {"formation_energy_eV_per_atom": -0.072, "energy_above_hull_meV_per_atom": 1, "cohesive_energy_eV_per_atom": 2.08, "band_gap_eV": 0.36, "gap_is_direct": false, "least_direct_gap_eV": 0.66, "density_g_per_cm3": 6.36, "volume_Å3_per_atom": 24.45, "magnetic_order": "none", "formation_energy_with_spin_orbit_eV_per_atom": -0.07, "band_gap_with_spin_orbit_eV": 0.34, "least_direct_gap_with_spin_orbit_eV": 0.64, "dimensions_of_bonding": 3, "is_polar": false, "nearest_neighbours_Å": {"Zn–Sb": 2.66, "Zn–Zn": 2.66}, "neighbours": {"Zn": "1 Zn at 2.66 Å and 4 Sb at 2.66 to 2.85 Å", "Sb": "4 Zn at 2.66 to 2.85 Å and 1 Sb at 2.81 Å"}, "lowest_mixture_of_other_formulas": [{"formula": "ZnSb2", "space_group": "P2_1/c", "share_of_atoms": 0.75, "formation_energy_eV_per_atom": -0.097, "structure_is_by_analogy": true}, {"formula": "Zn", "share_of_atoms": 0.25}], "energy_above_that_mixture_meV_per_atom": 1}, "measured": ["Measured at an unlisted temperature: a = 6.218 Å, b = 7.741 Å and c = 8.115 Å (Wyckoff, Crystal Structures, volume 1, 1963; COD 9008882). The relaxed volume is 0.1% larger. In the measured cell, the relaxed fractional coordinates put every atom within 0.10 Å of its measured place.", "The measured enthalpy of formation is −0.0819 eV per atom, at 298 K, by drop solution calorimetry, taken here to be of the form with space group Pbca (Benigni et al., Calphad, 2017).", "The measured band gap is 0.51 eV, an indirect gap, at room temperature, by infrared absorption, on a single crystal, taken here to be of the form with space group Pbca (Masumoto and Komiya, Journal of the Japan Institute of Metals and Materials, 1964).", "The measured bulk modulus is about 54.8 GPa, at 300 K, from ultrasonic elastic constants (assessed by Jund et al., arXiv:1207.1670, 2012).", "The measured isotropic shear modulus is 32.2 GPa, at 300 K, from ultrasonic elastic constants (assessed by Jund et al., arXiv:1207.1670, 2012).", "The measured isotropic Young's modulus is 80.6 GPa, at 300 K, from ultrasonic elastic constants (assessed by Jund et al., arXiv:1207.1670, 2012).", "The measured isotropic Poisson's ratio is 0.253, at 300 K, from ultrasonic elastic constants (assessed by Jund et al., arXiv:1207.1670, 2012).", "The measured longitudinal speed of sound is 3.91 km/s, at room temperature, from ultrasonic elastic constants (assessed by Jund et al., arXiv:1207.1670, 2012).", "The measured transverse speed of sound is 2.25 km/s, at room temperature, from ultrasonic elastic constants (assessed by Jund et al., arXiv:1207.1670, 2012).", "The measured Debye temperature is 248 K, from heat capacity below 3 K, on a single crystal (Fischer et al., arXiv:1502.05901, 2015).", "The measured linear thermal expansion is 11.3 × 10⁻⁶/K, at room temperature, by neutron and x-ray diffraction, on a powder (Hermet et al., RSC Advances, 2015).", "The measured Grüneisen parameter is about 1.1, at 300 K, from expansion, elasticity and heat capacity (Hermet et al., RSC Advances, 2015).", "The measured thermal conductivity of the lattice is 3.5 W/(m K), at 300 K (quoted by Toher et al., arXiv:1407.7789, 2014).", "The measured refractive index is 4.51, for light polarised along a, in the mid-infrared, by interference fringes in transmission, on a single crystal (Carlson, thesis, 1967). In this crystal's measurements the axes have been renamed where needed, so that a, b and c should be those of about 6.22, 7.74 and 8.12 Å. The papers and the calculated cell may name them otherwise.", "The measured refractive index is 4.25, for light polarised along b, in the mid-infrared, by interference fringes in transmission, on a single crystal (Carlson, thesis, 1967). In this crystal's measurements the axes have been renamed where needed, so that a, b and c should be those of about 6.22, 7.74 and 8.12 Å. The papers and the calculated cell may name them otherwise.", "The measured refractive index is 4.3, for light polarised along c, in the mid-infrared, by interference fringes in transmission, on a single crystal (Carlson, thesis, 1967). In this crystal's measurements the axes have been renamed where needed, so that a, b and c should be those of about 6.22, 7.74 and 8.12 Å. The papers and the calculated cell may name them otherwise.", "The measured elastic constants are C₁₁ = 92.4 GPa, C₁₂ = 32.9 GPa, C₁₃ = 38.4 GPa, C₃₃ = 93.6 GPa, C₄₄ = 21.6 GPa and C₆₆ = 36 GPa, at 300 K, by resonant ultrasound spectroscopy (quoted by Jund et al., arXiv:1207.1670, 2012). In this crystal's measurements the axes have been renamed where needed, so that a, b and c should be those of about 6.22, 7.74 and 8.12 Å. The papers and the calculated cell may name them otherwise.", "A measured enthalpy of formation is usually for about 298 K, and from the elements in their standard states. It includes zero-point motion and the heat that the compound and its elements take up from 0 K, which a calculated formation energy leaves out.", "A measured gap includes the effects of vibrations and of spin–orbit coupling, which usually narrow it, and an optical one is lower again by the exciton's binding. Where the gap is indirect, a value that isn't said to be direct or indirect may be the lowest direct gap.", "Measured: band gap 0.5 eV.", "Measured: band gap 0.56 eV (orthorhombic, 0 K).", "Measured: band gap 0.5 eV (298 K).", "Measured: density 6.383 g/cm³.", "Measured: density 6.38 g/cm³.", "Measured: formation enthalpy -3.6 kcal/mol (298 K).", "Measured: formation enthalpy -3.5 kcal/mol (298 K).", "Measured: volume 24.41 Å³/atom (diffraction)."], "notes_on_the_results": {"notes": ["With a gap as narrow as this crystal's, r²SCAN can put the wrong valley lowest, as it does in Ge.", "Another structure of this formula, one from OQMD in space group Pnnm, lies 2 meV per atom below the crystal, which counts as a tie, and its volume is about 5% larger.", "The relaxed crystal is itself among the listed phases, one from the Materials Project, and the Materials Project or the COD lists a sample in its space group.", "No moments survive from a start with parallel spins.", "The band gap is indirect, from a point near k = (0.43, 0, 0) to a point near k = (0, 0, 0.4). The least direct gap lies at a point near k = (0.47, 0, 0). Here k is in the reciprocal axes of the conventional cell.", "In r²SCAN, a gap as narrow as this crystal's is often half the real one, or less."]}, "run_times": {"relaxation_and_ground_state": ["r²SCAN single point, 4 runs (16 atoms): from 11 s (36 k-points) to 39 s (24 k-points, spin-polarised) on 4 vCPUs, summing to 1.7 min.", "r²SCAN relaxation (16 atoms, 48 k-points, 5 steps): 18 s on 4 vCPUs (Intel Xeon 6975P-C).", "r²SCAN single point with band energies, 5 runs (16 atoms, 72 k-points): from 19 s (bands at 37 k-points) to 34 s (bands at 95 k-points) on 4 vCPUs, summing to 2.0 min.", "r²SCAN+SOC single point with band energies (16 atoms, 36 k-points, bands at 17 k-points): 2.0 min on 4 vCPUs (Intel Xeon Platinum 8375C).", "Together these used 24 vCPU-minutes."]}}